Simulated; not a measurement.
{"formula": "Ca2IrO4", "space_group": "I4_1/acd", "property": "magnetic moments under pressure", "method": {"name": "r²SCAN, from cells of slightly less and more volume with the shape and atoms relaxed, at 0 K", "program": "dft", "known_error": "In our tests of r²SCAN on three strongly magnetic metals, the net moment's fall with pressure was within 12% of the measured one in two of them, but three times too small in YFe₂, and in 29 crystals whose d ln m/d ln V was 1 or more, another meta-GGA found no magnetic order in half, and typically differed by a factor of two in the rest."}, "notes": ["The values leave out spin–orbit coupling.", "The remaining notes are on the crystal's structure and ground state.", "Without a U, r²SCAN can turn an insulating oxide or halide with moments into a metal.", "The magnetic orders were compared without spin–orbit coupling, which is strong on Ir, and can change which is lowest.", "r²SCAN can give a metal moments that are too large, or that the real one lacks, and can choose the wrong order."], "caution": "Some of these results are doubtful; see the notes after them.", "values": {"log_moment_slope_with_log_volume": 0.2, "hydrostatic_bulk_modulus_GPa": 157}, "structure": {"origin_choice": 2, "cell": {"a": 5.34, "c": 24.76}, "sites": [["Ca", "16d", 0, 0.25, 0.0491], ["Ir", "8a", 0, 0.25, 0.375], ["O", "16d", 0, 0.25, 0.2923], ["O", "16f", 0.1775, 0.4275, 0.125]], "relaxed_in": "r²SCAN", "starting_structure": "a guess, made by putting other elements into another crystal's structure, and relaxing or resizing it with learned potentials"}, "ground_state": {"method": "r²SCAN", "program": "dft", "energy_above_hull_meV_per_atom": 75, "magnetic_order": "ferromagnetic", "kind_of_order_is_decided_in_this_method": false}, "notes_on_the_results": {"notes": ["With 2% less and more volume (steps of 0.02 in ln V), and the shape and atoms relaxed, in the same magnetic order, the pressure changes by +3.28 and −2.99 GPa, which is a bulk modulus of 157 GPa. Each 1% of volume changes a by 0.39% and c by 0.22%.", "The integral of the spin density's size, which is 0.15 μB per atom, changes by −0.42% when squeezed and by +0.39% when stretched, so d ln m/d ln V is 0.20. The net moment changes by −0.003 and +0.002 μB per formula unit.", "Its elastic constants didn't settle whether the structure is mechanically stable, and these results are for it with its symmetry kept.", "The remaining notes are on the crystal's structure and ground state.", "Another structure of this formula, one from OQMD in space group Cmmm, lies 39 meV per atom below the crystal.", "Another structure of this formula, one from the Materials Project in space group P-62m, lies 32 meV per atom below the crystal.", "The magnetic order is undecided, since the lowest states are too close to rank with confidence.", "The Ir ions lie on a symmetry axis and, by a rough count from the net moment, may have their d level partly filled. Uniform strains that split it led to no clearly lower state, but no run started from a Jahn–Teller distortion that alternates from ion to ion. So r²SCAN could have missed a gap that needs such a distortion, or an order of the orbitals or charges.", "The ground state's Fermi level lies about 0.8 eV below a gap of about 1.3 eV, with 4 holes between them for every 28 atoms.", "Spin–orbit coupling takes the ground state's density of states at the Fermi level from 0.31 to 0.22 per eV per atom.", "Spin–orbit coupling takes the ground state's largest spin moment from 0.42 to 0.06 μB."]}, "run_times": {"this_property": ["r²SCAN relaxation in a fixed cell, 5 runs (28 atoms, 243 k-points, spin-polarised): from 32 s (1 step) to 97 s (4 steps) on 16 vCPUs (Intel Xeon), summing to 4.8 min."]}}